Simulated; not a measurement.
{"formula": "CdZnSe2", "space_group": "P-4m2", "property": "point defect", "of": {"defect": "Se on Zn's site"}, "method": {"name": "r²SCAN+rVV10 supercell at one k-point, searched from several starting structures in PBEsol, corrected for its size, and set against HSE06's band edges", "program": "VASP 6.6.1, with our DFT code for the band edges and the permittivity, and pydefect 0.10.1 for the correction", "known_error": "This sort of defect wasn't checked systematically, but donors' levels deeper than 0.1 eV were 0.4 eV from measured ones on average, and anion vacancies' 0.6 eV; formation energies were 0.5 eV off for Schottky and Frenkel pairs, nearly all in halides, and a like calculation of neutral oxygen vacancies was 0.8 eV off."}, "notes": ["Charges from +4 to −2 were calculated, in a supercell of 48 atoms whose images lie 11.0 Å apart. There, at one mean-value k-point, away from Γ, VASP relaxed 22 defect structures with PBEsol, and then, with r²SCAN+rVV10, the best at each charge that the defect held. A relaxation stops, often at its first step in the second functional, once it is predicted to gain under 4 meV more in the first or 8 meV in the second, and that gain is counted. One that runs out of steps may have up to 50 meV left. The size correction (after Kumagai and Oba) uses a static permittivity of 9.6 to 9.8 by axis.", "The remaining notes are on the crystal's structure and ground state.", "The gap in r²SCAN+rVV10 is typically 20 to 30% too narrow, by our tests."], "caution": "Some of these results are doubtful; see the notes after them.", "structure": {"cell": {"a": 4.125, "c": 5.939}, "sites": [["Cd", "1a", 0, 0, 0], ["Zn", "1c", 0.5, 0.5, 0.5], ["Se", "2g", 0, 0.5, 0.2739]], "relaxed_in": "r²SCAN+rVV10", "starting_structure": "a calculated one from the Materials Project"}, "values": {"host_band_gap_eV": 1.84, "stable_charges": [2, 1, 0, -2], "further_charges_may_be_stable": true, "transition_levels": [{"charges": "+2/+1", "above_valence_band_eV": 0.04, "below_conduction_band_eV": 1.8}, {"charges": "+1/0", "above_valence_band_eV": 0.45, "below_conduction_band_eV": 1.39}, {"charges": "0/-2", "above_valence_band_eV": 1.48, "below_conduction_band_eV": 0.36}], "formation_energy_with_fermi_level_at_valence_band_top_eV": {"+2": 0.98, "+1": 1.02, "0": 1.48, "-1": 2.99, "-2": 4.43}, "formation_energy_with_fermi_level_in_mid_gap_eV": 1.48, "growth_for_these_energies": {"favours_the_defect": "most", "chemical_potentials_from_elements_at_0_K_eV": {"Se": 0.0, "Zn": -1.66}, "in_equilibrium_with": ["the phases into which the crystal would decompose, in its place", "elemental Se", "solid CdSe from the Materials Project"]}, "opposite_growth": {"chemical_potentials_from_elements_at_0_K_eV": {"Se": -1.45, "Zn": -0.2}, "in_equilibrium_with": ["the phases into which the crystal would decompose, in its place", "elemental Cd", "solid ZnSe from the Materials Project"], "adds_to_formation_energy_eV": 2.9}, "unpaired_electrons": {"+2": 0, "+1": 1, "0": 0, "-2": 0}, "capture_of_a_carrier": {"charge_before": 1, "captures": "electron", "zero_phonon_line_eV": 1.39, "relaxation_energy_eV": 0.5, "mean_phonon_energy_meV": 19, "huang_rhys_factor": 26.0, "classical_barrier_to_nonradiative_capture_eV": 0.4, "emission_peak_if_radiative_eV": 0.89, "emission_width_at_300_K_eV": 0.39}}, "ground_state": {"method": "r²SCAN+rVV10", "program": "our DFT code", "energy_above_hull_meV_per_atom": 14, "magnetic_order": "none"}, "notes_on_the_results": {"notes": ["Aligned by the mean electrostatic potential, HSE06's valence-band top lies 0.29 eV below r²SCAN+rVV10's, and its conduction-band bottom 0.26 eV above r²SCAN+rVV10's, whose gap is 1.29 eV with the supercell's settings. Unless it is said below, a deep level stays put while those edges move, so its depth changes by that edge's shift.", "The level (0/−2) takes more than one electron at once, but there the charge −1 lies 0.04 eV higher, so near that a negative U isn't shown.", "At a charge of +2, it has 4 Se at 2.55 to 2.59 Å, where Zn had 4 Se at 2.46 Å. At a charge of +1, with one unpaired electron and 76% of the atoms' spin on two Se, it has 3 Se at 2.47 to 2.60 Å, where Zn had 4 Se at 2.46 Å (of which 1 Se is now 3.04 Å away), and lies 0.5 Å off the site. At a charge of 0, it has 3 Se at 2.47 to 2.61 Å, where Zn had 4 Se at 2.46 Å (of which 1 Se is now 3.35 Å away), and lies 0.9 Å off the site. At a charge of −2, it has 2 Se at 2.52 to 2.89 Å and 2 Cd at 2.69 to 2.73 Å, where Zn had 4 Se at 2.46 Å (of which 2 Se are now 3.47 to 3.53 Å away), and lies 1.7 Å off the site, and one Se atom has moved 1.4 Å away from the defect's site.", "These energies put the crystal 14 meV per atom above its competing phases of other formulas, which is within the functional's error, so it is taken as level with them, which narrows the chemical potentials' range or fixes them.", "At a charge of +1 the defect can capture an electron from the conduction-band bottom, which frees 1.39 eV. The atoms then move, by 4.3 amu^½ Å in mass-weighted distance, and give 0.50 eV to phonons, so the emission peaks at 0.89 eV. Of that relaxation, 0.09 eV is the correction for the cell's size, mostly for the ions' polarisation beyond it. The motion and its forces are only those within the cell. By the forces that set off that motion, the phonons' mean energy is 19 meV, and so the Huang–Rhys factor is 26. That makes the band 0.23 eV wide at half its height in the cold, and 0.39 eV at 300 K. The two states' parabolas cross 0.40 eV up, which is the classical barrier to capture without light. Any error in HSE06's gap passes into these energies. Stiff modes rule the phonons' mean energy, so the Huang–Rhys factor is a lower bound. In our tests in GaN, this method's emission peaks were 0.15 to 0.9 eV too low.", "That near the valence-band top, and at so high a charge, (+2/+1) may not lie in the gap at all, given the error of the correction for the cell's size.", "The level (+2/+1) lies inside r²SCAN's own valence band, and would leave the gap if it moved with that edge to HSE06's. Only the nearest neighbours are listed, so longer bonds may be left out.", "The remaining notes are on the crystal's structure and ground state.", "Another structure of this formula, one built by analogy in space group I-42d, lies 10 meV per atom below the crystal."]}, "run_times": {"this_property": ["Our DFT code, r²SCAN single point, 2 runs (4 atoms): 8 s (96 k-points) and 8 s (392 k-points) on 4 vCPUs (AMD EPYC).", "Our DFT code, r²SCAN single point with band energies, 3 runs (4 atoms): from 6 s (96 k-points, bands at 3 k-points) to 13 s (245 k-points, bands at 4 k-points) on 4 vCPUs, summing to 28 s.", "Our DFT code, HSE06 single point (4 atoms, 245 k-points): 20 s on 16 vCPUs (AMD EPYC).", "Our DFT code, r²SCAN DFPT Γ-point phonons, permittivity and Born charges with their ground state (4 atoms, 216 k-points, 1,000-point k-mesh for the density and further k-points of its own for the field's response): 3.3 min on 4 vCPUs (Intel Xeon).", "pydefect, finite-size charge corrections, 22 runs: 2 to 3 s each on 4 vCPUs, summing to 55 s.", "Its runs, timed or not, include those on the perfect crystal, and any on an element, but not those behind its hull of competing phases."]}}